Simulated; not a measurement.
{"material": "amorphous Ta₀.₉Al₀.₁O₂.₄ on Ge", "family": "amorphous insulators on silicon, germanium and other cubic channels", "design": {"channel": "Ge", "host": "Ta", "guest": "Al", "share": 0.1, "nitrogen": 0}, "what": "one cell of amorphous Ta₀.₉Al₀.₁O₂.₄", "formula": "Al3Ta27O72", "method": "Quenched from the melt with the learned potential PET-MAD, which also gave the vibrations, and relaxed with its cell in r²SCAN (our DFT code). The gap with vibrations is from one snapshot, so its difference from the gap at rest is noisy. A gap is at Γ. It passes over one filled level for every 20 anions, and up to as many empty ones that are spread over fewer than ten atoms. The optical permittivity is from r²SCAN in VASP.", "check_against_measurements": {"summary": "This method failed its check, against internal photoemission from one group on 12 channels and photoemission from seven groups on silicon. Between channels, a change in the insulator's conduction edge over the channel's valence edge was 0.68 eV off (root mean square), where 0.5 was allowed and predicting no change gives 0.70. A change of insulator was 0.69 eV off for electrons, against 0.64, and 0.87 for holes, against 0.92. Without silica, both were about twice as far off as predicting no change. Against internal photoemission, the conduction edges of insulators other than silica lay 0.5 eV too low on silicon, on average, and 0.5 eV too high on germanium. Barriers for holes were 0.7 eV too high on average, and Al₂O₃'s and HfO₂'s on silicon 0.9 to 2.3 eV too high. Nine of the alloy channels weren't compared, SiGe among them. The channel's gap, which the barrier for electrons subtracts, is unchecked, as are the density, the permittivity and the bonds.", "properties": {}}, "caveats": ["By our own rule, a cell is partly crystallised if its cations' strongest Bragg peak is over half a perfect crystal's. Glassy ones have 0.15 to 0.4 of it, and some lie between.", "The hybrid's gaps of these glasses can miss those of real films by about 2 eV either way. Silica's is 9.9 eV against a measured 8.9 (Afanas'ev and Stesmans, 2000)."], "quench_ps": 14.4, "partly_crystallised": false, "density_g_cm3": 6.417, "optical_permittivity_zz": 3.776, "gap_ev": {"r2scan": 3.922, "hse06": 4.975, "dielectric_dependent_pbe0": 5.878, "dielectric_dependent_pbe0_with_vibrations": 5.748}, "cations": {"Al": {"anions_around": 4.0, "median_bond_angstrom": 1.746}, "Ta": {"anions_around": 5.407, "median_bond_angstrom": 1.944}}, "largest_force_left_ev_angstrom": 0.048, "structure_from_learned_potential": {"lattice_angstrom": [[11.626, 0.0, 0.0], [0.0, 11.626, 0.0], [0.0, 0.0, 11.626]], "sites_fractional": [["O", 0.1323, 0.7535, 0.8557], ["O", 0.7935, 0.7416, 0.5243], ["O", 0.3454, 0.2099, 0.2584], ["O", 0.7051, 0.9487, 0.8958], ["Ta", 0.7529, 0.0285, 0.762], ["O", 0.1598, 0.3365, 0.3274], ["O", 0.5409, 0.7635, 0.0047], ["O", 0.2153, 0.5106, 0.4687], ["O", 0.7191, 0.6561, 0.2963], ["Ta", 0.0389, 0.7182, 0.7206], ["Al", 0.8246, 0.6565, 0.4007], ["Ta", 0.3804, 0.3723, 0.6878], ["O", 0.7349, 0.8763, 0.6746], ["O", 0.6867, 0.1743, 0.7513], ["Ta", 0.1047, 0.7761, 0.0118], ["O", 0.9054, 0.5537, 0.199], ["O", 0.714, 0.5212, 0.6882], ["Ta", 0.4021, 0.7463, 0.11], ["O", 0.9474, 0.121, 0.1087], ["O", 0.076, 0.5596, 0.7173], ["O", 0.5672, 0.2815, 0.9718], ["O", 0.4107, 0.5086, 0.6222], ["O", 0.1639, 0.2341, 0.0993], ["O", 0.2221, 0.0141, 0.7131], ["Ta", 0.3809, 0.0616, 0.1637], ["O", 0.0365, 0.3337, 0.5264], ["Ta", 0.9895, 0.4835, 0.0641], ["Ta", 0.7639, 0.6144, 0.1476], ["O", 0.0649, 0.2296, 0.7703], ["O", 0.5465, 0.197, 0.4008], ["O", 0.1755, 0.7021, 0.3292], ["O", 0.4147, 0.6913, 0.2564], ["O", 0.5553, 0.0817, 0.1702], ["O", 0.7584, 0.1264, 0.2831], ["Ta", 0.3824, 0.1588, 0.4185], ["Ta", 0.0461, 0.3872, 0.7512], ["O", 0.2073, 0.3699, 0.6662], ["Al", 0.6799, 0.8136, 0.9517], ["Ta", 0.3769, 0.0556, 0.7129], ["Ta", 0.6913, 0.3969, 0.0044], ["O", 0.5838, 0.6978, 0.6026], ["O", 0.8648, 0.3255, 0.3495], ["Ta", 0.4142, 0.2791, 0.9462], ["O", 0.4168, 0.0723, 0.5574], ["O", 0.8657, 0.5314, 0.4727], ["Ta", 0.7865, 0.9172, 0.5166], ["Ta", 0.0653, 0.7938, 0.411], ["Ta", 0.506, 0.6323, 0.894], ["Ta", 0.1004, 0.0855, 0.0682], ["O", 0.7519, 0.2921, 0.1165], ["O", 0.3841, 0.2033, 0.7858], ["O", 0.3645, 0.4076, 0.8455], ["O", 0.5453, 0.3427, 0.6957], ["O", 0.7621, 0.3501, 0.8652], ["O", 0.2201, 0.0226, 0.163], ["O", 0.4161, 0.9068, 0.1233], ["O", 0.4684, 0.9547, 0.7777], ["O", 0.0115, 0.6543, 0.0373], ["O", 0.2405, 0.7619, 0.0949], ["O", 0.7401, 0.3127, 0.5535], ["O", 0.2093, 0.1568, 0.4523], ["O", 0.8252, 0.5032, 0.0094], ["Ta", 0.2406, 0.3625, 0.1845], ["Ta", 0.1925, 0.3547, 0.4851], ["O", 0.3564, 0.3038, 0.5167], ["Ta", 0.305, 0.6135, 0.3657], ["O", 0.3752, 0.1345, 0.0163], ["O", 0.9673, 0.3446, 0.1406], ["O", 0.9389, 0.7352, 0.3399], ["O", 0.4249, 0.0216, 0.3341], ["O", 0.1464, 0.9347, 0.3857], ["O", 0.149, 0.4772, 0.1183], ["O", 0.4215, 0.6754, 0.7676], ["O", 0.5839, 0.4951, 0.8981], ["O", 0.0268, 0.8939, 0.7227], ["O", 0.1223, 0.0654, 0.9124], ["O", 0.3633, 0.3617, 0.0725], ["O", 0.8976, 0.3831, 0.6835], ["O", 0.9434, 0.9275, 0.4591], ["O", 0.6574, 0.7131, 0.834], ["Ta", 0.0613, 0.0521, 0.7519], ["Ta", 0.7043, 0.3435, 0.7126], ["O", 0.0425, 0.912, 0.0594], ["O", 0.0286, 0.0966, 0.5931], ["O", 0.077, 0.7368, 0.5582], ["O", 0.8999, 0.0607, 0.8069], ["Ta", 0.8737, 0.2287, 0.2114], ["O", 0.0263, 0.4277, 0.9073], ["Ta", 0.7217, 0.6808, 0.6797], ["Ta", 0.6135, 0.0759, 0.3177], ["O", 0.6706, 0.9427, 0.4047], ["Al", 0.4428, 0.6551, 0.618], ["O", 0.3903, 0.6153, 0.0075], ["O", 0.6384, 0.5151, 0.1161], ["O", 0.9891, 0.1426, 0.3288], ["O", 0.8848, 0.6986, 0.7434], ["Ta", 0.0676, 0.0687, 0.4405], ["O", 0.3702, 0.6875, 0.4908], ["O", 0.3293, 0.4769, 0.2773], ["O", 0.7645, 0.7487, 0.0579], ["Ta", 0.8782, 0.3776, 0.4992], ["O", 0.7902, 0.0571, 0.5885]]}, "structure_after_r2scan": {"lattice_angstrom": [[11.982, 0.072, -0.185], [0.072, 11.462, 0.069], [-0.185, 0.069, 11.532]], "sites_fractional": [["O", 0.1182, 0.767, 0.8587], ["O", 0.7919, 0.7433, 0.517], ["O", 0.3372, 0.2047, 0.2652], ["O", 0.7066, 0.9534, 0.8864], ["Ta", 0.7586, 0.0328, 0.7546], ["O", 0.1551, 0.3359, 0.3327], ["O", 0.5485, 0.7643, 0.0001], ["O", 0.2209, 0.5112, 0.4683], ["O", 0.7241, 0.6568, 0.285], ["Ta", 0.0307, 0.7279, 0.7194], ["Al", 0.8258, 0.6588, 0.3939], ["Ta", 0.3819, 0.3739, 0.6882], ["O", 0.7359, 0.8805, 0.6654], ["O", 0.6821, 0.1717, 0.7386], ["Ta", 0.1095, 0.7738, 0.0186], ["O", 0.908, 0.5551, 0.1956], ["O", 0.7152, 0.5237, 0.6803], ["Ta", 0.4114, 0.7416, 0.104], ["O", 0.939, 0.1136, 0.1107], ["O", 0.0785, 0.5648, 0.7229], ["O", 0.5619, 0.2909, 0.9854], ["O", 0.4124, 0.5106, 0.6184], ["O", 0.1544, 0.2245, 0.1098], ["O", 0.2122, 0.02, 0.7269], ["Ta", 0.3775, 0.0558, 0.1672], ["O", 0.0431, 0.3511, 0.5389], ["Ta", 0.9892, 0.4795, 0.0666], ["Ta", 0.7694, 0.6163, 0.1369], ["O", 0.0777, 0.2318, 0.7688], ["O", 0.5348, 0.1942, 0.4173], ["O", 0.1722, 0.7007, 0.3223], ["O", 0.4124, 0.6818, 0.2511], ["O", 0.5469, 0.0945, 0.1798], ["O", 0.7501, 0.1417, 0.2924], ["Ta", 0.3784, 0.1471, 0.4282], ["Ta", 0.0495, 0.3968, 0.7513], ["O", 0.2151, 0.3756, 0.672], ["Al", 0.6789, 0.8178, 0.9446], ["Ta", 0.3643, 0.0509, 0.7265], ["Ta", 0.6937, 0.396, 0.9991], ["O", 0.5841, 0.7005, 0.593], ["O", 0.8779, 0.3173, 0.3581], ["Ta", 0.4138, 0.2803, 0.9519], ["O", 0.4033, 0.0563, 0.5688], ["O", 0.8638, 0.5314, 0.4689], ["Ta", 0.7938, 0.921, 0.5092], ["Ta", 0.064, 0.7898, 0.4081], ["Ta", 0.5152, 0.6333, 0.8857], ["Ta", 0.0909, 0.0762, 0.0798], ["O", 0.7557, 0.2931, 0.1154], ["O", 0.3865, 0.2042, 0.7893], ["O", 0.3777, 0.4133, 0.8468], ["O", 0.544, 0.3421, 0.6887], ["O", 0.7572, 0.3403, 0.8614], ["O", 0.2248, 0.0148, 0.1644], ["O", 0.4249, 0.9041, 0.125], ["O", 0.4427, 0.9446, 0.8026], ["O", 0.0218, 0.649, 0.039], ["O", 0.2549, 0.7566, 0.0788], ["O", 0.7463, 0.3161, 0.5552], ["O", 0.2085, 0.1537, 0.459], ["O", 0.827, 0.5002, 0.0054], ["Ta", 0.237, 0.3522, 0.1916], ["Ta", 0.1934, 0.3547, 0.4907], ["O", 0.3522, 0.2983, 0.523], ["Ta", 0.3019, 0.6129, 0.3604], ["O", 0.3752, 0.1308, 0.0188], ["O", 0.9634, 0.3395, 0.1452], ["O", 0.9375, 0.7354, 0.3363], ["O", 0.4249, 0.0156, 0.3399], ["O", 0.1487, 0.93, 0.3972], ["O", 0.1433, 0.4673, 0.1215], ["O", 0.4305, 0.6823, 0.7587], ["O", 0.5943, 0.495, 0.8797], ["O", 0.0209, 0.8993, 0.7084], ["O", 0.1049, 0.0573, 0.9232], ["O", 0.3491, 0.3561, 0.0728], ["O", 0.9039, 0.3875, 0.6884], ["O", 0.947, 0.9274, 0.4552], ["O", 0.6599, 0.7174, 0.8255], ["Ta", 0.0557, 0.0633, 0.7544], ["Ta", 0.6966, 0.349, 0.7072], ["O", 0.047, 0.9019, 0.0866], ["O", 0.0235, 0.1062, 0.5907], ["O", 0.0726, 0.7298, 0.5557], ["O", 0.901, 0.0709, 0.8052], ["Ta", 0.8735, 0.2242, 0.2146], ["O", 0.0252, 0.4249, 0.9087], ["Ta", 0.7205, 0.6868, 0.6715], ["Ta", 0.611, 0.0864, 0.325], ["O", 0.6746, 0.9458, 0.4003], ["Al", 0.447, 0.6577, 0.6094], ["O", 0.4072, 0.6108, 0.9998], ["O", 0.6429, 0.5224, 0.1012], ["O", 0.9962, 0.135, 0.322], ["O", 0.8824, 0.7013, 0.7374], ["Ta", 0.0702, 0.0665, 0.4441], ["O", 0.3682, 0.6915, 0.4837], ["O", 0.3238, 0.4705, 0.2788], ["O", 0.771, 0.7535, 0.0478], ["Ta", 0.8835, 0.3784, 0.5056], ["O", 0.7991, 0.0613, 0.5823]]}, "run_times": ["r²SCAN and HSE06 on the channel's crystal in our DFT code (8 atoms): 44 s on 16 vCPUs (Intel Xeon).", "melt, quench and vibrations of the glass with PET-MAD, 6 runs (102 atoms): 797 to 1,451 s each on 4 vCPUs (AMD EPYC, Intel Xeon).", "r²SCAN relaxation of the glass in our DFT code, 6 runs (102 atoms): 92 to 294 s each on 16 vCPUs (AMD EPYC).", "levels of the glass in our DFT code, once with HSE06 and twice with dielectric-dependent PBE0, 6 runs (102 atoms): 207 to 438 s each on 16 vCPUs (AMD EPYC, Intel Xeon).", "melt and quench of the insulator on the channel with PET-MAD, 10 runs (226 atoms): 741 to 2,084 s each on 16 vCPUs (AMD EPYC, Intel Xeon).", "r²SCAN relaxation of the stack in our DFT code, 10 runs (226 atoms): 244 to 686 s each on 16 vCPUs (AMD EPYC, Intel Xeon)."]}